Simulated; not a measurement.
{"material": "amorphous SiO₂/largely crystalline HfO₂ with an oxide layer of 75% Nb and 25% Ca", "family": "dipole layers between amorphous silica and largely crystalline hafnia", "design": {"dopant": "Ca", "codopant": "Nb", "share": 75}, "added_cations_1e14_per_cm2": {"Ca": 1.81, "Nb": 5.44}, "method": "Learned potentials made this structure. NEP89 quenched the two films, and PET-MAD relaxed them, and then, with every mass set to 25 u, melted the middle of the stack at 5000 K, held it at 3200 K for 4.5 ps, cooled it to 1400 K in 9 ps and then to 100 K, and relaxed it. r²SCAN at 500 eV (PAW, Γ point, dipole correction) then relaxed it for up to 12 steps, towards 0.12 eV/Å. Atoms tagged 0 stayed where the potentials put them, and those tagged 2 moved as one body. The undoped stacks' and crystalline oxides' values were calculated beforehand in the DFT code, with the same PAW files. A threshold shift is the vacuum step of a blank, which is the same stack with a layer of HfO₂, less this stack's.", "check_against_measurements": "This method missed its check: for six elements, differences between mean shifts were 0.32 V off, where 0.25 was allowed and predicting no change gives 0.44. That supports a large change's direction, and not its size. The other quantities are unchecked. No measured shift was compared for Ca. No measured shift was compared for Nb.", "limits": "There is no silicon channel, gate metal or fixed charge, and the layer was put at the interface by hand. The potentials have no explicit long-range electrostatics. PET-MAD's energies favour large dipoles more than r²SCAN's do, so it probably exaggerates differences between layers. The slab's free faces can set its gap. The melt's height is fixed by an assumed volume for each oxide, which the added thickness mostly repeats.", "note": "This is one small glass. Its step scatters from glass to glass by 0.6 to 1.2 V, depending on the layer, so only the mean of many is a prediction. A state's shares are as the DFT code divides it among the atoms, and another division would give other shares.", "zero_of_the_shifts": "The blank only adds HfO₂ to HfO₂, which should shift nothing, yet its vacuum step lies 0.26 ± 0.05 V from that of the stack with no layer, for an unknown cause. So the zero of these shifts is unsure by about that much, and those from the blank were mostly more negative than the measured ones.", "threshold_shift_of_all_cells_V": {"mean": -0.289, "standard_error": 0.073, "cells": 126, "mean_from_the_stack_with_no_layer": -0.029}, "r2SCAN": {"vacuum_step_hafnia_less_silica_eV": -2.408, "slab_gap_eV": 2.895, "highest_filled_state_shares": {"O": 0.95, "Si": 0.03, "Hf": 0.0, "Ca": 0.02, "Nb": 0.0}, "lowest_empty_state_shares": {"O": 0.29, "Si": 0.0, "Hf": 0.02, "Ca": 0.0, "Nb": 0.69}, "threshold_shift_V": 0.815, "largest_force_left_eV_per_angstrom": 0.094, "dopants": {"Ca": {"effective_coordination_number": 5.02, "oxygen_bond_angstrom": 2.36, "share_of_its_oxygens_on_Si": 0.17, "share_of_its_oxygens_on_Hf": 0.67}, "Nb": {"effective_coordination_number": 4.28, "oxygen_bond_angstrom": 1.889, "share_of_its_oxygens_on_Si": 0.14, "share_of_its_oxygens_on_Hf": 0.52}}, "Si_O_Si_bridges": 44, "oxygens_on_one_Si": 8, "O_O_bonds": 0}, "structure_from_the_learned_potentials": {"cell_angstrom": [10.5, 10.5, 29.0], "elements": "O O O Si O Si O Si O O O Si Si O Si O Si O O Si O O O Si Si O O O Si Si O Si O Si O Si O Si O Si O O Si O Si O O O O Si O O O O O O O O O O Si O Si O Si O O O O O Si O O O O O Hf O Hf Hf Hf Hf O O O O Hf O O Hf O O Hf O O Hf O O Hf O O O Hf O O O O Hf O Hf Hf O O O Hf O Hf O Hf O Hf O O Hf O O O O O O O O O O Hf Hf O Hf O Hf O O Hf O O O O Ca O O Ca O O O O Nb Nb O O Nb O O O Nb O O O Nb Nb", "tags": "0001011001011100000101101101110001101010100110110100101011000011010100011111211122112121222222122211211121212212221112121112222121121121221221121111111111111111111111111", "positions_angstrom": [[5.747, 2.725, 7.397], [1.735, 3.892, 5.428], [0.318, 4.396, 7.575], [6.311, 3.008, 8.905], [6.294, 5.914, 7.257], [4.626, 3.377, 11.355], [1.495, 3.753, 9.781], [0.259, 4.372, 5.948], [9.318, 0.576, 5.167], [8.486, 7.752, 14.582], [5.131, 6.697, 5.161], [9.655, 9.595, 10.42], [0.729, 4.983, 9.016], [0.65, 1.896, 11.639], [8.843, 1.992, 5.827], [10.344, 5.91, 5.544], [7.461, 5.685, 8.359], [9.013, 8.357, 5.807], [1.593, 8.544, 7.531], [6.843, 8.013, 10.355], [6.5, 4.325, 5.206], [5.622, 8.819, 9.614], [9.964, 10.02, 11.963], [5.953, 2.95, 5.808], [1.556, 7.945, 9.05], [6.428, 7.492, 11.832], [3.918, 0.04, 8.394], [10.084, 5.446, 10.083], [9.115, 6.352, 13.99], [4.241, 8.941, 8.764], [9.634, 3.344, 5.337], [9.035, 6.769, 6.009], [1.346, 0.962, 8.199], [1.489, 3.248, 11.342], [7.533, 4.048, 11.541], [6.416, 5.857, 5.628], [0.276, 8.598, 9.8], [2.049, 9.017, 6.048], [7.085, 1.947, 9.883], [10.226, 0.905, 8.23], [7.121, 6.558, 9.655], [4.352, 7.884, 7.5], [3.193, 3.701, 6.157], [1.598, 6.34, 8.794], [0.186, 5.835, 11.583], [0.735, 9.336, 5.191], [3.004, 8.401, 9.706], [7.952, 5.273, 14.107], [9.304, 1.963, 7.396], [7.265, 2.456, 11.456], [8.743, 6.346, 7.581], [9.842, 10.011, 7.503], [0.728, 4.394, 12.218], [4.4, 3.028, 5.243], [8.181, 8.923, 10.307], [3.531, 5.275, 6.638], [4.979, 3.448, 9.747], [3.074, 2.992, 11.67], [7.236, 1.981, 5.492], [2.794, 10.474, 6.156], [9.833, 9.723, 5.903], [7.792, 6.409, 5.053], [9.986, 1.083, 12.445], [9.348, 6.428, 12.363], [3.943, 6.858, 6.264], [9.698, 0.582, 9.715], [7.516, 4.09, 8.676], [1.428, 6.808, 11.583], [2.828, 7.73, 5.45], [3.059, 2.506, 7.279], [2.815, 0.906, 7.508], [8.461, 1.66, 12.221], [2.227, 2.551, 20.196], [0.656, 2.505, 18.145], [3.667, 8.571, 13.65], [9.206, 8.344, 20.295], [0.428, 5.744, 23.516], [5.99, 5.863, 19.64], [5.498, 4.297, 18.526], [0.312, 1.559, 19.82], [2.178, 8.408, 22.412], [7.426, 5.744, 23.516], [9.458, 2.494, 16.189], [7.205, 3.222, 18.315], [7.428, 6.997, 21.933], [5.356, 0.633, 16.866], [9.177, 8.408, 22.414], [0.806, 10.228, 19.25], [7.425, 4.273, 22.129], [5.674, 3.157, 22.418], [0.426, 9.523, 22.129], [9.175, 4.596, 23.944], [7.428, 0.492, 23.522], [7.425, 1.746, 21.941], [5.703, 2.324, 12.033], [0.427, 0.491, 23.523], [5.681, 9.845, 23.944], [2.177, 4.594, 23.946], [2.1, 4.014, 18.265], [10.454, 1.074, 14.017], [7.429, 9.525, 22.125], [5.586, 8.316, 20.235], [7.487, 7.216, 19.786], [2.006, 7.688, 16.333], [5.672, 1.789, 23.895], [5.763, 5.35, 16.837], [2.175, 7.037, 23.884], [0.246, 6.831, 19.795], [5.676, 7.04, 23.886], [3.925, 5.744, 23.514], [6.74, 5.6, 12.501], [3.923, 4.271, 22.126], [9.175, 9.843, 23.947], [9.178, 1.787, 23.895], [2.084, 9.158, 17.89], [8.913, 5.984, 19.198], [5.403, 9.501, 18.271], [2.174, 1.784, 23.897], [9.429, 9.514, 18.218], [5.674, 4.599, 23.94], [4.046, 1.586, 19.812], [5.584, 2.986, 20.309], [2.14, 2.213, 15.998], [2.174, 3.154, 22.421], [0.426, 6.996, 21.931], [3.927, 6.997, 21.931], [2.179, 9.842, 23.942], [0.721, 4.909, 16.954], [9.179, 7.038, 23.888], [3.504, 10.415, 18.907], [2.162, 7.828, 20.15], [0.426, 1.744, 21.939], [1.026, 5.082, 19.52], [3.938, 8.044, 18.18], [9.175, 3.156, 22.42], [4.009, 6.916, 19.827], [3.924, 1.745, 21.939], [5.679, 8.408, 22.412], [4.824, 3.241, 15.264], [3.929, 0.492, 23.522], [3.931, 9.524, 22.128], [9.214, 2.906, 20.311], [7.428, 1.919, 19.788], [0.427, 4.271, 22.129], [0.035, 6.158, 14.684], [4.88, 4.881, 11.931], [3.145, 10.048, 16.271], [9.328, 4.07, 17.95], [6.376, 9.883, 14.162], [4.004, 2.725, 18.055], [3.459, 6.762, 12.326], [5.926, 0.534, 19.552], [0.27, 7.971, 18.137], [2.927, 5.646, 14.357], [4.132, 0.888, 14.354], [4.014, 1.688, 16.061], [0.326, 1.459, 15.859], [5.493, 6.13, 14.108], [0.411, 10.312, 16.823], [4.622, 5.104, 15.366], [5.66, 8.56, 16.228], [8.899, 0.662, 19.196], [3.654, 5.036, 19.276], [4.425, 9.573, 14.86], [3.149, 5.071, 16.737], [7.419, 8.622, 18.305], [8.422, 10.044, 16.409], [1.627, 6.037, 15.726], [7.351, 8.987, 15.399]]}, "structure_after_r2SCAN": {"cell_angstrom": [10.5, 10.5, 29.0], "elements": "O O O Si O Si O Si O O O Si Si O Si O Si O O Si O O O Si Si O O O Si Si O Si O Si O Si O Si O Si O O Si O Si O O O O Si O O O O O O O O O O Si O Si O Si O O O O O Si O O O O O Hf O Hf Hf Hf Hf O O O O Hf O O Hf O O Hf O O Hf O O Hf O O O Hf O O O O Hf O Hf Hf O O O Hf O Hf O Hf O Hf O O Hf O O O O O O O O O O Hf Hf O Hf O Hf O O Hf O O O O Ca O O Ca O O O O Nb Nb O O Nb O O O Nb O O O Nb Nb", "tags": "0001011001011100000101101101110001101010100110110100101011000011010100011111211122112121222222122211211121212212221112121112222121121121221221121111111111111111111111111", "positions_angstrom": [[5.747, 2.725, 7.397], [1.735, 3.892, 5.428], [0.318, 4.396, 7.575], [6.28, 3.039, 8.904], [6.294, 5.914, 7.257], [4.578, 3.48, 11.344], [1.463, 3.807, 9.794], [0.259, 4.372, 5.948], [9.318, 0.576, 5.167], [8.292, 8.07, 14.337], [5.131, 6.697, 5.161], [9.67, 9.643, 10.431], [0.713, 5.019, 8.999], [0.607, 1.985, 11.643], [8.843, 1.992, 5.827], [10.344, 5.91, 5.544], [7.461, 5.685, 8.359], [9.013, 8.357, 5.807], [1.593, 8.544, 7.531], [6.863, 8.061, 10.303], [6.5, 4.325, 5.206], [5.662, 8.859, 9.539], [9.952, 10.097, 11.975], [5.953, 2.95, 5.808], [1.565, 7.967, 9.058], [6.387, 7.598, 11.777], [3.918, 0.04, 8.394], [10.054, 5.505, 10.038], [9.012, 6.674, 13.852], [4.253, 8.952, 8.742], [9.634, 3.344, 5.337], [9.035, 6.769, 6.009], [1.346, 0.962, 8.199], [1.443, 3.341, 11.358], [7.5, 4.111, 11.54], [6.416, 5.857, 5.628], [0.309, 8.67, 9.81], [2.049, 9.017, 6.048], [7.021, 1.976, 9.9], [10.226, 0.905, 8.23], [7.125, 6.569, 9.662], [4.352, 7.884, 7.5], [3.193, 3.701, 6.157], [1.593, 6.366, 8.777], [0.144, 5.926, 11.53], [0.735, 9.336, 5.191], [3.033, 8.398, 9.71], [7.924, 5.526, 14.058], [9.304, 1.963, 7.396], [7.208, 2.522, 11.455], [8.743, 6.346, 7.581], [9.842, 10.011, 7.503], [0.653, 4.494, 12.213], [4.4, 3.028, 5.243], [8.21, 8.948, 10.285], [3.531, 5.275, 6.638], [4.95, 3.519, 9.735], [3.03, 3.108, 11.688], [7.236, 1.981, 5.492], [2.794, 10.474, 6.156], [9.833, 9.723, 5.903], [7.792, 6.409, 5.053], [9.935, 1.171, 12.43], [9.296, 6.598, 12.235], [3.943, 6.858, 6.264], [9.692, 0.62, 9.716], [7.516, 4.09, 8.676], [1.408, 6.87, 11.508], [2.828, 7.73, 5.45], [3.059, 2.506, 7.279], [2.815, 0.906, 7.508], [8.402, 1.713, 12.206], [1.904, 2.925, 20.104], [0.354, 2.829, 18.02], [3.467, 8.806, 13.634], [8.883, 8.701, 20.22], [0.105, 6.126, 23.43], [5.66, 6.223, 19.579], [5.174, 4.665, 18.441], [-0.011, 1.938, 19.726], [1.856, 8.791, 22.326], [7.104, 6.127, 23.43], [9.195, 2.802, 16.038], [6.899, 3.612, 18.228], [7.106, 7.379, 21.847], [5.082, 0.941, 16.774], [8.854, 8.79, 22.329], [0.464, 10.592, 19.215], [7.103, 4.655, 22.043], [5.352, 3.539, 22.333], [0.104, 9.905, 22.043], [8.853, 4.979, 23.858], [7.106, 0.874, 23.436], [7.102, 2.128, 21.855], [5.648, 2.431, 12.038], [0.105, 0.874, 23.437], [5.359, 10.227, 23.858], [1.855, 4.977, 23.86], [1.812, 4.349, 18.149], [10.348, 1.247, 14.011], [7.107, 9.908, 22.039], [5.281, 8.686, 20.176], [7.168, 7.568, 19.706], [1.787, 7.963, 16.382], [5.35, 2.171, 23.809], [5.53, 5.756, 16.791], [1.853, 7.419, 23.798], [-0.077, 7.182, 19.706], [5.354, 7.422, 23.8], [3.603, 6.127, 23.429], [6.703, 5.705, 12.428], [3.601, 4.654, 22.04], [8.852, 10.226, 23.861], [8.856, 2.169, 23.809], [1.786, 9.501, 17.863], [8.591, 6.353, 19.088], [5.124, 9.859, 18.193], [1.852, 2.167, 23.811], [9.117, 9.874, 18.143], [5.352, 4.981, 23.855], [3.738, 1.943, 19.731], [5.27, 3.371, 20.228], [1.92, 2.546, 15.914], [1.852, 3.536, 22.335], [0.104, 7.378, 21.845], [3.605, 7.379, 21.845], [1.857, 10.225, 23.856], [0.484, 5.215, 16.788], [8.857, 7.42, 23.802], [3.192, 10.769, 18.847], [1.847, 8.201, 20.032], [0.104, 2.127, 21.853], [0.687, 5.441, 19.358], [3.688, 8.403, 18.11], [8.852, 3.539, 22.334], [3.712, 7.28, 19.746], [3.602, 2.128, 21.853], [5.357, 8.791, 22.326], [4.687, 3.557, 15.211], [3.607, 0.874, 23.436], [3.609, 9.907, 22.042], [8.898, 3.281, 20.229], [7.117, 2.309, 19.693], [0.104, 4.654, 22.043], [-0.06, 6.597, 14.55], [4.838, 4.994, 11.897], [2.883, 10.342, 16.216], [9.028, 4.444, 17.758], [6.114, 10.184, 14.061], [3.723, 3.06, 17.994], [3.449, 7.011, 12.216], [5.614, 0.918, 19.463], [-0.056, 8.329, 18.063], [2.841, 6.046, 14.296], [3.882, 1.207, 14.276], [3.785, 2.034, 15.949], [0.101, 1.789, 15.82], [5.441, 6.329, 14.01], [0.14, 10.653, 16.792], [4.479, 5.422, 15.278], [5.424, 8.85, 16.117], [8.576, 1.056, 19.068], [3.327, 5.416, 19.177], [4.167, 9.876, 14.818], [2.942, 5.305, 16.628], [7.1, 8.996, 18.262], [8.153, 10.268, 16.287], [1.472, 6.362, 15.638], [7.106, 9.234, 15.231]]}, "run_times": ["melt and quench of 2 cells with the learned potential PET-MAD, 64 runs (169 atoms): 3,051 to 6,367 s each on 4 vCPUs (AMD EPYC).", "r²SCAN relaxation, 128 runs (169 atoms): 98 to 828 s each on 16 vCPUs (AMD EPYC, Intel Xeon).", "HSE06 single point, 3 runs (169 atoms): 492 to 898 s each on 16 vCPUs (AMD EPYC, Intel Xeon)."]}